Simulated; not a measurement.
{"formula": "CuScS2", "space_group": "P2/m", "property": "infrared spectrum", "method": {"name": "r²SCAN, from the harmonic vibrations at Γ and the Born charges", "program": "dft", "known_error": "In our tests of r²SCAN on 200 measured infrared and Raman lines of 41 crystals, half of the frequencies were within 1.6% and nine in ten within 7%, soft ones worst, but no intensity was compared with a measurement."}, "notes": ["By symmetry, the optical modes are 6Ag + 3Bg, seen in Raman spectra alone; and 4Au + 8Bu, seen in infrared spectra alone.", "Only a few kinds of bond are examined in naming a mode's motion, so it may also stretch others.", "The lines are at their harmonic, transverse frequencies. Stability away from Γ wasn't calculated. Intensities are areas, averaged over directions and for a mole of the formula as it's written. A relative one has the largest as 100, and is null where symmetry forbids the line. Brackets give the direction of the field that is absorbed. Only the main shares of the kinetic energy are given.", "The remaining notes are on the crystal's structure and ground state.", "r²SCAN puts Cu's and Ag's filled d levels too high, so such a compound's gap is typically 0.6 to 1.1 eV too narrow, and can close."], "caution": "Some of these results are doubtful; see the notes after them.", "values": {"infrared_active_lines": 12, "strongest_line_cm-1": 217, "its_intensity_km_per_mol": 512, "total_intensity_km_per_mol": 2165, "highest_polar_longitudinal_frequency_cm-1": 380, "lines": [{"frequency_cm-1": 88, "symmetry": "Bg", "relative_intensity": null, "raman_active": true, "kinetic_energy": "Cu 89%"}, {"frequency_cm-1": 95, "symmetry": "Ag", "relative_intensity": null, "raman_active": true, "kinetic_energy": "Cu 96%"}, {"frequency_cm-1": 107, "symmetry": "Bu (⊥ b)", "relative_intensity": 0, "raman_active": false, "kinetic_energy": "Cu 58%, Sc 25%, S 17%"}, {"frequency_cm-1": 107, "symmetry": "Au (∥ b)", "relative_intensity": 0, "raman_active": false, "kinetic_energy": "Cu 42%, S 31%, Sc 27%"}, {"frequency_cm-1": 130, "symmetry": "Ag", "relative_intensity": null, "raman_active": true, "kinetic_energy": "Cu 90%"}, {"frequency_cm-1": 143, "symmetry": "Bu (⊥ b)", "relative_intensity": 0, "raman_active": false, "kinetic_energy": "Sc 82%, S 15%"}, {"frequency_cm-1": 146, "symmetry": "Au (∥ b)", "relative_intensity": 28, "raman_active": false, "kinetic_energy": "Sc 85%"}, {"frequency_cm-1": 162, "symmetry": "Bu (⊥ b)", "relative_intensity": 7, "raman_active": false, "kinetic_energy": "Cu 47%, S 28%, Sc 26%"}, {"frequency_cm-1": 207, "symmetry": "Bg", "relative_intensity": null, "raman_active": true, "kinetic_energy": "S 100%"}, {"frequency_cm-1": 217, "symmetry": "Bu (⊥ b)", "relative_intensity": 100, "raman_active": false, "kinetic_energy": "Sc 55%, S 35%"}, {"frequency_cm-1": 219, "symmetry": "Ag", "relative_intensity": null, "raman_active": true, "kinetic_energy": "S 98%"}, {"frequency_cm-1": 236, "symmetry": "Au (∥ b)", "relative_intensity": 80, "raman_active": false, "kinetic_energy": "Sc 56%, S 44%"}, {"frequency_cm-1": 252, "symmetry": "Bu (⊥ b)", "relative_intensity": 58, "raman_active": false, "kinetic_energy": "S 52%, Sc 44%"}, {"frequency_cm-1": 263, "symmetry": "Ag", "relative_intensity": null, "raman_active": true, "kinetic_energy": "S 94%", "motion": "stretches Cu–S"}, {"frequency_cm-1": 285, "symmetry": "Bu (⊥ b)", "relative_intensity": 12, "raman_active": false, "kinetic_energy": "S 75%, Sc 21%"}, {"frequency_cm-1": 285, "symmetry": "Au (∥ b)", "relative_intensity": 60, "raman_active": false, "kinetic_energy": "S 83%", "motion": "stretches Cu–S"}, {"frequency_cm-1": 293, "symmetry": "Bg", "relative_intensity": null, "raman_active": true, "kinetic_energy": "S 89%", "motion": "stretches Cu–S"}, {"frequency_cm-1": 314, "symmetry": "Ag", "relative_intensity": null, "raman_active": true, "kinetic_energy": "S 96%", "motion": "stretches Cu–S"}, {"frequency_cm-1": 333, "symmetry": "Bu (⊥ b)", "relative_intensity": 35, "raman_active": false, "kinetic_energy": "Sc 53%, S 47%"}, {"frequency_cm-1": 342, "symmetry": "Bu (⊥ b)", "relative_intensity": 43, "raman_active": false, "kinetic_energy": "S 57%, Sc 42%"}, {"frequency_cm-1": 353, "symmetry": "Ag", "relative_intensity": null, "raman_active": true, "kinetic_energy": "S 97%", "motion": "stretches Cu–S"}]}, "structure": {"cell": {"a": 6.049, "b": 3.728, "c": 6.44, "beta": 90.01}, "sites": [["Cu", "2m", 0.3839, 0, 0.3239], ["Sc", "1a", 0, 0, 0], ["Sc", "1f", 0, 0.5, 0.5], ["S", "2m", 0.238, 0, 0.667], ["S", "2n", 0.2416, 0.5, 0.165]], "relaxed_in": "r²SCAN", "starting_structure": "a calculated one from the Alexandria database"}, "ground_state": {"method": "r²SCAN", "program": "dft", "energy_above_hull_meV_per_atom": 0, "magnetic_order": "none"}, "notes_on_the_results": {"notes": ["The second strongest line, at 236 cm⁻¹, is 80% as strong as the strongest, so a small error could make them change places.", "The Born charges, as means over directions and each element's atoms, are 0.58 for Cu, 4.03 for Sc and −2.31 for S. A line's dipole needn't follow from the mean Born charges, since their principal values run from 2.95 to 5.74 for Sc and from −2.94 to −1.50 for S."]}, "run_times": {"this_property": ["r²SCAN DFPT Γ-point phonons, permittivity and Born charges with their ground state (8 atoms, 168 k-points, further k-points of its own for the field's response): 29 s on 16 vCPUs (AMD EPYC)."]}}